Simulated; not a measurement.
{"title": "Ga(CH₃)₃(g) → Ga(CH₃)₂* + CH₃*, at the two atoms of one dimer (bare Ga and bare P) on GaP(001)-2×4 with mixed dimers", "sort": "dissociative adsorption", "process": "epitaxy on GaP from the vapour, or its doping, pretreatment or contamination", "equation": "Ga(CH₃)₃(g) → Ga(CH₃)₂* + CH₃*", "surface": "GaP(001)-2×4 with mixed dimers: one Ga–P dimer on a whole layer of paired Ga atoms. It is clean. The site is the two atoms of one dimer (Ga and P), which are bare. In the equation, * marks a group on the surface.", "molecules": ["trimethylgallium"], "series": [{"series": "dissociative adsorption, as the crystal changes (reaction: Ga(CH₃)₃(g) → Ga(CH₃)₂* + CH₃*; face: (001)-2×4 with mixed dimers; cover of the other sites: none; site: the two atoms of one dimer)", "what_changes": "the crystal", "here": "GaP, at the two atoms of one dimer (bare Ga and bare P)"}, {"series": "dissociative adsorption, as the reaction changes (crystal: GaP; face: (001)-2×4 with mixed dimers; cover of the other sites: none; at the two atoms of one dimer (bare Ga and bare P))", "what_changes": "the reaction", "here": "Ga(CH₃)₃(g) → Ga(CH₃)₂* + CH₃*"}, {"series": "dissociative adsorption, as the face changes (reaction: Ga(CH₃)₃(g) → Ga(CH₃)₂* + CH₃*; crystal: GaP; cover of the other sites: none)", "what_changes": "the face", "here": "(001)-2×4 with mixed dimers, at the two atoms of one dimer (bare Ga and bare P)"}], "method": {"slab": "The slab has 7 atomic layers, and was built at the bulk's r²SCAN+rVV10 lattice constants. Its lowest two layers are held, as is the underside's ending of H on three dangling bonds in four. The top's reconstruction and cover were chosen, and weren't tested against others. For this record DFT relaxed all but the 56 held atoms of the slab's 124 (Ga₅₀P₅₀H₂₄), in a periodic cell of 15.38 by 15.38 Å at 90° (2.36 nm²) that is 27.5 Å high.", "dft": "Plane-wave PAW DFT in our DFT code, with a cutoff of 510 eV (around which the plane waves fade out), the single k-point (0.25, 0.25), Gaussian smearing of 0.02 eV and a dipole correction. Each gas is one molecule in a box, at the same cutoff. Structures were converged on r²SCAN+rVV10's own forces, to 0.03 eV/Å unless a doubt says otherwise, by our optimiser, in which a learned potential only chooses the next point. Each energy is then a single point with a search for lower electronic states, magnetic ones included. The values in HSE06-D3(BJ), rev-vdW-DF2, RPBE and ωB97M-V are such single points on r²SCAN+rVV10's structures, and not those methods' own minima or saddles. RPBE has no dispersion term, so can put a state that dispersion binds, as it does a large adsorbed molecule, far too high.", "search": "Paths were searched with the potential PET-MAD (PET-MAD-S 1.6, learned from r²SCAN without spin), with D3(BJ) added. From 2 choices of reacting atoms it relaxed 80 poses with the bonds half made, tried to climb from 16 of them to saddles, and drove the bonds from 10 other starts, and found 7 paths, repeats included. The choices were of these sorts: Ga(CH₃)₂ goes to the Ga atom and CH₃ to the P atom; Ga(CH₃)₂ goes to the P atom and CH₃ to the Ga atom. One of the lowest paths was then tried in DFT. A lower path, or another reaction altogether, may exist. Any barrier between the gas and the path's start wasn't searched for in DFT.", "zero_point_terms": "They are harmonic, from the vibrations of 19 atoms at and around the reacting bonds, with all the others held. Each is for r²SCAN+rVV10's own states, and needn't suit a method whose value is between others."}, "known_errors": ["This sort of step missed our check against measurements. Against 3 measured activation energies of hydrides' and HCl's sticking on Si(001) and Ge(001), with zero-point terms added and the lowest of our mechanisms for each, r²SCAN+rVV10 was off by 0.33 eV on average (98% of their mean size), and too low in each. On the same structures the error was 0.26 eV (77%) in HSE06-D3(BJ), 0.21 eV (62%) in rev-vdW-DF2, 0.19 eV (57%) in RPBE. An apparent activation energy of sticking is only a rough measure of the saddle's energy from the gas.", "In 94 random steps of this kind, a second search with two to four times the tries found a path more than 0.1 eV lower, or one with no barrier, in 6, where barriers averaged 1.0 eV. Six slower ones hadn't ended, and neither search can find a mechanism that wasn't among its routes.", "On our structures, mostly of non-metals, VASP's single points repeated 133 of r²SCAN+rVV10's barriers to 0.008 eV on average (1% of their mean size), and 159 reaction energies to 0.012 eV (1%). A finer k-mesh moved such values by under 0.01 eV on average (under 1%), and by 0.17 eV at most.", "Energies are electronic ones, extrapolated to no smearing, with no zero-point, thermal or entropy terms and no spin–orbit coupling. They hold for this slab and coverage, and the slab's size wasn't varied for this case."], "reacting_bonds": {"site_and_mechanism": "Ga(CH₃)₂ goes to the P atom and CH₃ to the Ga atom", "bonds_to_form": ["Ga125–P3", "C126–Ga2"], "bonds_to_break": ["Ga125–C126"]}, "outcome": "No barrier was found along this path. DFT followed it downhill to the reacted state. It starts 0.30 eV below the reactants apart, with the gas's nearest atom 3.3 Å from one of the surface's. The gas can also stay whole, as the adsorbed complex, and the barrier from that is unknown.", "values": [{"quantity": "barrier from the path's start to its end", "definition": "No saddle was found, in r²SCAN+rVV10. The other methods didn't test that.", "eV": {"r²SCAN+rVV10": 0.0}}, {"quantity": "adsorption energy", "definition": "The energy of the adsorbed complex less that of the reactants apart. It's negative where the gas binds, before it reacts. Only places near the reacting sites were searched.", "eV": {"r²SCAN+rVV10": -0.86, "HSE06-D3(BJ)": -0.98, "rev-vdW-DF2": -0.73, "RPBE": -0.15, "ωB97M-V": -0.81}, "agreement": "The slab's 4 methods with dispersion agree on the sign, and span 0.25 eV, or 29% of r²SCAN+rVV10's value. RPBE, without dispersion, has the same sign as r²SCAN+rVV10.", "zero_point_term_to_add_eV": {"r²SCAN+rVV10": 0.03}}, {"quantity": "reaction energy", "definition": "The energy of the path's end less that of the reactants apart. It's negative where the step releases energy. The product is the minimum in which this path ends, and may not be the lowest.", "eV": {"r²SCAN+rVV10": -1.4, "HSE06-D3(BJ)": -1.5, "rev-vdW-DF2": -1.2, "RPBE": -0.68, "ωB97M-V": -1.37}, "agreement": "The slab's 4 methods with dispersion agree on the sign, and span 0.30 eV, or 21% of r²SCAN+rVV10's value. RPBE, without dispersion, has the same sign as r²SCAN+rVV10.", "zero_point_term_to_add_eV": {"r²SCAN+rVV10": 0.05}}], "states": {"about": "All of these are r²SCAN+rVV10's, unless a key names another method. An atom's number is its place in the cell, and a bonded neighbour is any atom within about 1.3 times the sum of the covalent radii, which at a saddle can be a mere contact. Energies count from the surface before the step, with any arriving gas far away. A slab's gap and edges are those of the whole thin slab at its k-points, surface states and underside included, so they aren't the material's own. Those points omit Γ, so they can overstate even the slab's gap, and serve only to compare states. Where a molecule has no bound empty level, its LUMO is a state of its box. The dipole is the whole cell's, and is positive where its positive end is on top.", "in_order": [{"state": "the surface before the step", "is": "a minimum", "bonded_neighbours_Å": {"Ga2": "P3 2.37, Ga11 2.51, Ga10 2.51", "P3": "Ga2 2.37, Ga15 2.39, Ga14 2.39"}, "bader_charges_e": {"Ga2": 0.42, "P3": -0.79}, "gap_eV": {"r²SCAN+rVV10": 1.48, "HSE06-D3(BJ)": 1.94}, "band_edges_from_the_vacuum_eV": {"r²SCAN+rVV10": {"highest_filled": -4.89, "lowest_empty": -3.41}, "HSE06-D3(BJ)": {"highest_filled": -5.05, "lowest_empty": -3.11}}, "dipole_e_Å": -0.3}, {"state": "the arriving gas", "is": "a molecule of GaC₃H₉", "lengths_Å": {"Ga125–C126": 1.96}, "bonded_neighbours_Å": {"Ga125": "C130 1.96, C126 1.96, C134 1.96", "C126": "H128 1.09, H129 1.09, H127 1.09, Ga125 1.96"}, "bader_charges_e": {"Ga125": 1.31, "C126": -0.41}, "homo_lumo_gap_eV": {"r²SCAN+rVV10": 5.45, "HSE06-D3(BJ)": 6.18}}, {"state": "the adsorbed complex", "is": "a minimum off the path, the lowest that was found with the gas whole, which may lie at another site", "energy_eV": -0.86, "lengths_Å": {"Ga125–C126": 2.01, "Ga125–P3": 2.54, "H129–Ga4": 2.8}, "bonded_neighbours_Å": {"P3": "Ga15 2.39, Ga2 2.40, Ga14 2.40, Ga125 2.54", "Ga4": "P1 2.40, Ga19 2.50, Ga18 2.50", "Ga125": "C134 1.98, C130 1.98, C126 2.01, P3 2.54", "C126": "H128 1.09, H129 1.09, H127 1.09, Ga125 2.01", "H129": "C126 1.09"}, "bader_charges_e": {"P3": -0.83, "Ga4": 0.47, "Ga125": 1.27, "C126": -0.4, "H129": -0.04, "sum over the atoms from the gas": -0.16}, "gap_eV": {"r²SCAN+rVV10": 1.49, "HSE06-D3(BJ)": 1.96}, "dipole_e_Å": -0.76}, {"state": "the path's start", "is": "no minimum, but the point from which DFT's free relaxation began, as the potential's search placed it", "energy_eV": -0.3, "lengths_Å": {"Ga125–P3": 3.87, "C126–Ga2": 3.58, "Ga125–C126": 1.97}}, {"state": "the path's end", "is": "a minimum", "energy_eV": -1.4, "lengths_Å": {"Ga125–P3": 2.3, "C126–Ga2": 1.99, "Ga125–C126": 3.28}, "bonded_neighbours_Å": {"Ga2": "C126 1.99, Ga11 2.53, Ga10 2.53, P3 2.53", "P3": "Ga125 2.30, Ga15 2.41, Ga14 2.41, Ga2 2.53", "Ga125": "C130 1.95, C134 1.95, P3 2.30", "C126": "H129 1.09, H128 1.09, H127 1.09, Ga2 1.99"}, "bader_charges_e": {"Ga2": 0.67, "P3": -0.93, "Ga125": 1.2, "C126": -0.39, "sum over the atoms from the gas": -0.01}, "gap_eV": {"r²SCAN+rVV10": 1.48, "HSE06-D3(BJ)": 1.95}, "dipole_e_Å": -0.01}]}, "structures": {"about": "Positions in Å of the reacting groups and the atoms that hold them, with the vacuum along +z. The slab is periodic in its plane, so two bonded atoms may be printed a cell apart. The minima and saddles are r²SCAN+rVV10's.", "the path's start": "Ga2 7.75 6.74 14.76; P3 7.76 9.09 15.15; Ga10 5.63 5.80 13.81; Ga11 9.88 5.83 13.80; Ga14 5.94 9.52 13.65; Ga15 9.57 9.51 13.64; Ga125 8.23 7.55 18.68; C126 7.95 5.67 18.17; H127 8.03 5.12 19.12; H128 6.96 5.45 17.77; H129 8.71 5.26 17.51; C130 6.73 8.56 19.44; H131 6.74 8.41 20.53; H132 6.81 9.63 19.25; H133 5.77 8.20 19.07; C134 10.06 8.26 18.78; H135 10.23 8.72 19.76; H136 10.81 7.48 18.63; H137 10.21 9.04 18.03", "the path's end": "Ga2 7.75 6.52 15.24; P3 7.75 9.03 14.87; Ga10 5.76 5.83 13.84; Ga11 9.74 5.86 13.83; Ga14 5.79 9.54 13.57; Ga15 9.70 9.52 13.55; Ga125 7.84 9.59 17.10; C126 7.75 6.31 17.22; H127 8.63 6.77 17.68; H128 6.85 6.74 17.67; H129 7.77 5.25 17.47; C130 6.16 9.82 18.06; H131 6.21 9.33 19.03; H132 5.98 10.88 18.23; H133 5.32 9.42 17.50; C134 9.64 9.75 17.84; H135 9.66 9.52 18.91; H136 10.34 9.10 17.31; H137 9.99 10.78 17.71"}, "run_times": ["relaxations with the learned potential PET-MAD and D3(BJ) (124 atoms): 48 s on 8 vCPUs (Intel Xeon).", "search for the step's paths with the learned potential PET-MAD and D3(BJ) (137 atoms): 2,059 s on 16 vCPUs (AMD EPYC).", "r²SCAN+rVV10 relaxation in our DFT code, with the learned potential PET-MAD choosing the steps, 3 runs (124 to 137 atoms): 125 to 190 s each on 16 vCPUs (AMD EPYC, Intel Xeon, Intel Xeon Platinum 8488C).", "r²SCAN+rVV10 single point in our DFT code, with a search for lower electronic states, 5 runs (124 to 137 atoms): 159 to 286 s each on 16 vCPUs (AMD EPYC, Intel Xeon).", "r²SCAN+rVV10 relaxation of a molecule in our DFT code, with the learned potential PET-MAD choosing the steps (13 atoms): 19 s on 8 vCPUs (AMD EPYC).", "r²SCAN+rVV10 single point of a molecule in our DFT code, with a search for lower electronic states (13 atoms): 30 s on 8 vCPUs (AMD EPYC).", "r²SCAN+rVV10 search for saddles and their ends in our DFT code, with the learned potential PET-MAD choosing the steps (137 atoms): 560 s on 16 vCPUs (Intel Xeon).", "rev-vdW-DF2 single point of a molecule in our DFT code, with a search for lower electronic states (13 atoms): 15 s on 8 vCPUs (AMD EPYC).", "RPBE single point of a molecule in our DFT code, with a search for lower electronic states (13 atoms): 14 s on 8 vCPUs (AMD EPYC).", "HSE06-D3(BJ) single point of a molecule in our DFT code, with a search for lower electronic states (13 atoms): 25 s on 8 vCPUs (AMD EPYC).", "ωB97M-V single point of a molecule in our DFT code, with a search for lower electronic states (13 atoms): 55 s on 8 vCPUs (AMD EPYC).", "rev-vdW-DF2 single point in our DFT code, with a search for lower electronic states (124 atoms): 120 s on 16 vCPUs (AMD EPYC).", "RPBE single point in our DFT code, with a search for lower electronic states (124 atoms): 305 s on 16 vCPUs (Intel Xeon).", "HSE06-D3(BJ) single point in our DFT code, with a search for lower electronic states (124 atoms): 2,328 s on 16 vCPUs (Intel Xeon).", "a run of our DFT code that needed more memory, 2 runs (124 to 137 atoms): 1,418 to 2,608 s each on 16 vCPUs (AMD EPYC, Intel Xeon).", "ωB97M-V single point in our DFT code, with a search for lower electronic states (124 atoms): 3,882 s on 32 vCPUs (Intel Xeon).", "rev-vdW-DF2 single points on 2 structures in our DFT code, with a search for lower electronic states (137 atoms): 261 s on 16 vCPUs (AMD EPYC).", "RPBE single points on 2 structures in our DFT code, with a search for lower electronic states (137 atoms): 212 s on 16 vCPUs (AMD EPYC).", "HSE06-D3(BJ) single points on 2 structures in our DFT code, with a search for lower electronic states (137 atoms): 2,847 s on 16 vCPUs (Intel Xeon).", "ωB97M-V single points on 2 structures in our DFT code, with a search for lower electronic states (137 atoms): 9,208 s on 32 vCPUs (AMD EPYC 9755).", "r²SCAN+rVV10 force constants by finite differences in our DFT code, 3 runs (124 to 137 atoms): 678 to 2,570 s each on 16 vCPUs (AMD EPYC).", "r²SCAN+rVV10 force constants by finite differences in our DFT code (13 atoms): 217 s on 8 vCPUs (AMD EPYC)."]}